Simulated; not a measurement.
{"defect": "interstitial O", "place": "3.9 Å inside the electrode from interface 1", "stack": "amorphous Al₂O₃ between Pt(111) electrodes", "series": ["Interstitial O, in a stack of amorphous Al₂O₃ between Pt(111) electrodes, by its depth", "Interstitial O inside the electrode, for amorphous Al₂O₃ between electrodes, by the electrode"], "model": "The clean cell has 220 atoms and an area of 101 Å², with sides of 10.0 and 10.0 Å. It repeats the electrode and the oxide with no vacuum, so it's a shorted capacitor with two interfaces, whose outer planes of metal are 18.4 Å apart. The electrode is 5 atomic planes of fcc Pt(111). It has r²SCAN's lattice. The oxide has its exact formula, with no further oxygen for the electrode. So thin a glass lies partly in layers along the electrodes. In r²SCAN this glass's bands lie about 0.5 eV lower in its middle than near its faces, which a charged defect feels, and which the given edges average out. The learned potential PET-MAD melted the oxide and cooled it over 19 ps to its bulk's density, with springs that kept the electrode whole and the layers from mixing. r²SCAN took the lowest of 3 such stacks, tried 14 local disturbances on it (none of the last round lowered it by over 0.06 eV), and relaxed its atoms and period. It is one model, and a real interface has many structures. A barrier comes from a straight line through the oxide's inner potentials, extended towards the metal, though in a glass they can bend. ", "method": "Plane-wave PAW DFT in our DFT code, with waves that fade out about a cutoff of 510 eV and end at 561, a shifted 2×2×1 k-mesh and 0.2 eV of Gaussian smearing, extrapolated to none. The meta-GGA r²SCAN relaxed all the atoms. The screened hybrid HSE06, the meta-GGA LAK and the GGA PBEsol are single points on its structures. Each functional's last run had a search for lower electronic states, and a free spin unless a note says otherwise. A hybrid gives the oxide the widest gap of these, and is the least suited to the metal. The learned potential PET-MAD tried it in 14 voids of this region, and relaxed 25 more starts around the best. r²SCAN relaxed 4 of the resulting forms. Before r²SCAN's lowest form was chosen, another learned potential relaxed 64 distortions of the best so far, and r²SCAN relaxed 3 of the new forms that it gave. The lattice is the clean stack's. Every formation energy includes r²SCAN's step to a 4×4×1 mesh, which is +0.14 eV. The oxide's band edges are its bulk's in the same functional, lined up by the potential at its inner atoms. A glass's lie in the tails of its bands. The cell is neutral, so any charge on the defect comes from the electrodes, whose Fermi level sets it. Every value is for this cell's 9.9 × 10¹³ defects per cm², with no correction to a lone defect. Inside the oxide that density favours smaller charges, lowers a positive defect's levels and raises a negative one's. No value has vibrations or temperature.", "known_errors": "Against 10 measured barriers for electrons, in stacks with stoichiometric interfaces, HSE06 was 1.34 eV off on average (42% of their size), mostly too low. That failed our check, as it did no better between like cases than predicting no change. Against 8 measured barriers for electrons, in stacks with oxidised interfaces, HSE06 was 0.80 eV off on average (25% of their size), mostly too low. That failed our check, as it did no better between like cases than predicting no change. A defect's shift of the barrier had the measured sign in 9 of 9 cases in HSE06, as a median over sites, though 7 of those medians were under 0.1 eV. No formation energy or size of a shift was checked. Where this model's barriers differ from a real gate's, a defect inside the oxide can take another charge there, and its energy differs by about its charge times that. In r²SCAN, doubling the cell's area (at one k-point) lowered the formation energies of charged defects inside the oxide by 0.07 to 0.21 eV in HfO₂ (four cases, averaging 3.5% of their mean size) and by 0.4 to 0.5 eV in SiO₂ (three, 23%). It moved two in amorphous Al₂O₃ by −0.1 and +0.7 eV, the second of which had rebuilt the small cell's glass, and two at an interface by up to 0.06 eV. A harder search, from other random starts, agreed within 0.02 eV in 22 of 23 sampled cases, and lowered one O vacancy in a glass by 1.4 eV (23%). Both used only PET-MAD. Further starts from another learned potential lowered 5 of 50 cases by over 0.1 eV, by a median of 0.4 eV (19%) and up to 4.8, and the method says whether this case had those. No search annealed, so a lower form can still be missed, above all in a glass.", "notes": ["In r²SCAN the bonding also changed over 5 Å from the defect (O213–Al217), which is particular to this model, and the bands' shifts include that dipole.", "The barrier's shift is this form's, and not the defect's in general. In r²SCAN another form is 0.05 eV higher, and at this cell's density shifts it by −0.07 eV instead of +0.11.", "With a free spin HSE06 makes a false magnet of this electrode (0.50 μB on its average atom), so its values here have no spin.", "With a free spin LAK makes a false magnet of this electrode (0.47 μB on its average atom), so its values here have no spin."], "conventions": "A formation energy exchanges atoms with O₂ molecules. Edges and peaks count from the Fermi level, and the near atoms' places from the defect, with z rising through the oxide from interface 1 to 2. The barrier runs from the Fermi level to the oxide's conduction edge. The bands' shift fades towards a far electrode because the two are shorted. The barrier's shift follows that of the bands back to the nearer interface, and a positive one raises the electrode's effective work function.", "formation_energy_eV": {"HSE06": 0.85, "LAK": 0.89, "r²SCAN": 0.88, "PBEsol": 1.06}, "electron_barrier_of_the_clean_interface_eV": {"HSE06": 3.08, "LAK": 2.68, "r²SCAN": 2.67, "PBEsol": 2.15}, "shift_of_that_barrier_eV": {"HSE06": 0.15, "LAK": 0.12, "r²SCAN": 0.11, "PBEsol": 0.09}, "agreement_of_the_functionals": {"formation_energy": "the same sign in all, with a spread of 0.21 eV, or 23% of its mean size", "shift_of_the_barrier": "the same sign in all, with a spread of 0.06 eV, or 51% of its mean size"}, "relaxed_structure": {"r²SCAN": {"bonds_angstrom": {"O221": {"Pt38": 1.98, "Pt42": 2.0, "Pt41": 2.01, "Pt56": 2.14}}, "broken_bonds_angstrom": {"Pt38–Pt41": 3.2, "Pt38–Pt42": 3.2, "Pt38–Pt56": 3.48, "Pt41–Pt42": 3.17, "Pt41–Pt56": 3.38, "Pt42–Pt56": 3.47, "Pt59–Pt73": 3.35, "O213–Al217": 2.85}, "largest_move_of_a_host_atom_angstrom": {"within 5 Å": 0.39, "beyond": 0.48}, "near_atoms_angstrom": {"O221": [0.0, 0.0, 0.0], "Pt38": [-1.79, 0.5, -0.69], "Pt42": [1.33, 1.25, -0.83], "Pt41": [0.43, -1.79, -0.8], "Pt56": [0.15, -0.12, 2.13], "Pt60": [2.65, 0.69, 1.49], "Pt52": [-2.58, -0.57, 1.68], "Pt59": [1.92, -2.01, 1.51], "Pt57": [0.72, 2.73, 1.46], "Pt55": [-0.8, -2.69, 1.64], "Pt53": [-1.97, 2.08, 1.54], "Pt37": [-2.31, -2.2, -0.69], "Pt39": [-0.8, 3.11, -0.76], "Pt45": [3.08, -0.91, -0.76], "Pt24": [-1.1, -1.13, -2.94], "Pt25": [-0.36, 1.53, -2.97], "Pt28": [1.57, -0.45, -3.02]}}}, "other_minima_without_the_electronic_search": {"r²SCAN": [{"eV_higher": 0.05, "bonded_to": "four Pt"}, {"eV_higher": 0.18, "bonded_to": "four Pt"}, {"eV_higher": 0.24, "bonded_to": "four Pt"}, {"eV_higher": 0.28, "bonded_to": "four Pt"}, {"eV_higher": 0.36, "bonded_to": "four Pt"}]}, "electrons": {"HSE06": {"oxide_edges_nearest_the_defect_in_the_clean_stack_eV": {"valence": -2.36, "conduction": 3.08}, "bader_charges": {"O221": -0.82, "Pt38": 0.27, "Pt42": 0.27, "Pt41": 0.25, "Pt56": 0.13}, "their_changes_from_the_clean_stack": {"Pt38": 0.27, "Pt42": 0.26, "Pt41": 0.24, "Pt56": 0.16}, "shift_of_the_oxide's_bands_eV_by_distance_from_that_interface": {"4 Å": 0.08, "6 Å": 0.09, "9 Å": 0.1, "12 Å": 0.09, "14 Å": 0.04}}, "LAK": {"oxide_edges_nearest_the_defect_in_the_clean_stack_eV": {"valence": -1.8, "conduction": 2.68}, "bader_charges": {"O221": -0.86, "Pt38": 0.27, "Pt42": 0.26, "Pt41": 0.24, "Pt56": 0.13}, "their_changes_from_the_clean_stack": {"Pt38": 0.26, "Pt42": 0.25, "Pt41": 0.23, "Pt56": 0.15}, "shift_of_the_oxide's_bands_eV_by_distance_from_that_interface": {"4 Å": 0.06, "6 Å": 0.07, "9 Å": 0.08, "12 Å": 0.08, "14 Å": 0.04}}, "r²SCAN": {"oxide_edges_nearest_the_defect_in_the_clean_stack_eV": {"valence": -1.71, "conduction": 2.67}, "bader_charges": {"O221": -0.81, "Pt38": 0.26, "Pt42": 0.26, "Pt41": 0.24, "Pt56": 0.14}, "their_changes_from_the_clean_stack": {"Pt38": 0.26, "Pt42": 0.24, "Pt41": 0.23, "Pt56": 0.16}, "spin_on_the_near_atoms_muB": 0.0, "shift_of_the_oxide's_bands_eV_by_distance_from_that_interface": {"4 Å": 0.06, "6 Å": 0.07, "9 Å": 0.08, "12 Å": 0.07, "14 Å": 0.03}}, "PBEsol": {"oxide_edges_nearest_the_defect_in_the_clean_stack_eV": {"valence": -1.46, "conduction": 2.15}, "bader_charges": {"O221": -0.75, "Pt38": 0.24, "Pt42": 0.24, "Pt41": 0.22, "Pt56": 0.14}, "their_changes_from_the_clean_stack": {"Pt38": 0.24, "Pt42": 0.23, "Pt41": 0.21, "Pt56": 0.15}, "spin_on_the_near_atoms_muB": 0.0, "shift_of_the_oxide's_bands_eV_by_distance_from_that_interface": {"4 Å": 0.05, "6 Å": 0.06, "9 Å": 0.07, "12 Å": 0.07, "14 Å": 0.03}}}, "in_a_second_code": {"about": "r²SCAN single points in VASP at 600 eV, on the same structures and 2×2×1 mesh, with and without spin, and with its own molecules' energies and our DFT code's step to the denser mesh.", "formation_energy_eV": 0.86, "shift_of_the_barrier_eV": 0.11}, "run_times": ["survey of an interstitial's places with the learned potential PET-MAD (221 atoms): 98 s on 16 vCPUs (AMD EPYC).", "search of the defect's forms with the learned potential PET-MAD (221 atoms): 181 s on 16 vCPUs (AMD EPYC).", "relaxation with r²SCAN in our DFT code, 6 runs (220 to 221 atoms): 62 to 215 s each on 16 vCPUs (AMD EPYC).", "single point with r²SCAN in our DFT code, 2 runs (220 to 221 atoms): 952 to 1,507 s each on 16 vCPUs (AMD EPYC, Intel Xeon).", "relaxations with a learned potential, and not DFT (221 atoms): 7 s on one shared H100.", "relaxation with r²SCAN in our DFT code, 3 runs (221 atoms): 12 to 14 s each on one H100.", "single point with r²SCAN in our DFT code, 2 runs (220 to 221 atoms): 96 to 277 s each on 32 vCPUs (AMD EPYC, AMD EPYC 9755).", "single point with HSE06 in our DFT code, 2 runs (220 atoms): 48 to 254 s each on one H200.", "single point with HSE06 in our DFT code (221 atoms): 2,795 s on 32 vCPUs (AMD EPYC 9755).", "single point with LAK in our DFT code, 3 runs (220 to 221 atoms): 263 to 2,318 s each on 16 vCPUs (AMD EPYC, Intel Xeon 6975P-C).", "single point with PBEsol in our DFT code, 2 runs (220 to 221 atoms): 313 to 1,290 s each on 16 vCPUs (AMD EPYC, AMD EPYC 9755)."]}